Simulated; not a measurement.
{"formula": "YV6Sn2Ge4", "space_group": "P6/mmm", "property": "plasma frequency and Fermi velocity", "method": {"name": "r²SCAN", "program": "The DFT code and BoltzTraP2 26.3.1", "known_error": "In our tests on 28 metals, its plasma frequencies missed the measured ones by 13% in the median and were mostly too high, most of all in the magnets Fe and FeSn, at 1.7 and 2.6 times the measured."}, "notes": ["BoltzTraP2 interpolated the bands from 1320 irreducible k-points. The sums over the Fermi surface are at 300 K, without spin–orbit coupling. The plasma frequency is Drude's, unscreened. All electrons are taken to have one mean free path λ, which isn't calculated. Correlations that make electrons heavier are left out.", "The remaining notes are on the crystal's structure and ground state.", "r²SCAN puts grey tin, the reference for Sn, about 0.1 eV per atom too far below white tin, the metal (against the real difference in Mehl et al., arXiv:2010.07168). So a metal's formation energy can be about 0.1 eV too high for each Sn atom, as our fit to measured intermetallics also finds, with a wide scatter. That changes its energy above the hull only where elemental Sn is a competing phase."], "values": {"plasma_frequency_eV": 2.16, "rms_fermi_velocity_1e5_m_per_s": 3.41, "resistivity_times_mean_free_path_1e-16_ohm_m2": 38.0, "lowest_plasma_frequency_eV": 2.12, "highest_plasma_frequency_eV": 2.23, "resistivity_times_mean_free_path_along_best_axis_1e-16_ohm_m2": 35.7, "resistivity_times_mean_free_path_along_worst_axis_1e-16_ohm_m2": 39.2}, "structure": {"cell": {"a": 5.248, "c": 8.977}, "sites": [["Y", "1a", 0, 0, 0], ["V", "6i", 0.5, 0, 0.239], ["Sn", "2d", "1/3", "2/3", 0.5], ["Ge", "2c", "1/3", "2/3", 0], ["Ge", "2e", 0, 0, 0.311]], "relaxed_in": "r²SCAN", "starting_structure": "a calculated one from the Open Quantum Materials Database"}, "ground_state": {"method": "r²SCAN", "program": "dft", "energy_above_hull_meV_per_atom": 71, "magnetic_order": "none"}, "notes_on_the_results": {"notes": ["The plasma frequency is 2.12 eV in the ab plane and 2.23 along c, with a root mean square of 2.16. On their own k-mesh, these sums have 0.25 states per eV and atom at the Fermi level.", "The resistivity times λ is 39.2 × 10⁻¹⁶ Ω m² in the ab plane and 35.7 along c, with a harmonic mean of 38.0."]}, "run_times": {"this_property": ["r²SCAN single point with band energies (13 atoms, 320 k-points, bands at 48 k-points): 26 s on 4 vCPUs (Intel Xeon).", "r²SCAN single point with band energies, 8 runs (13 atoms, 320 k-points): from 15 s (bands at 216 k-points) to 2.6 min (bands at 1,320 k-points) on 16 vCPUs (Intel Xeon), summing to 5.1 min.", "BoltzTraP2, band interpolation and Boltzmann transport, 5 runs (13 atoms, 9 bands): from 3 s (48 irreducible k-points) to 24 s (1,320 irreducible k-points) on 4 vCPUs (AMD EPYC), summing to 39 s.", "Together these used 86 vCPU-minutes."]}}